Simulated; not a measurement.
{"formula": "Nb6ZnSn", "space_group": "Cmmm", "property": "orbital make-up of the electronic states", "method": {"name": "r²SCAN, with Löwdin's projections of the states", "program": "our DFT code", "known_error": "In our tests on 61 crystals, our DFT code and VASP agreed within 0.05 eV on a centre and 1 point on a share nine times in ten, but another choice of orbitals often changes a share by 10 to 60% of itself, and typically moves a centre by 0.1 eV, or by 0.3 for an early metal's d and 0.7 for a metal's p."}, "notes": ["Our DFT code projects the states on free atoms' orbitals, made orthogonal by Löwdin's method, and our own script averages over energy, so counts and shares are approximate.", "A shell's centre is the mean energy of the middle 80% of its filled states, over all its element's atoms, and its marks are the means around their 10% and 90% points. Its count includes its share of the bonds, so a formally empty shell has one too.", "In our tests against measurement (in arXiv:1505.05245 and arXiv:2007.11150), r²SCAN put the d states of Zn and Cd 1.6 to 3.2 eV too high.", "Energies are from the Fermi level, and states are counted down to −17 eV. A shell may have gaps between its marks, so its centre is a mean and needn't be a level. Weight in a distant band can pull a mark far out, and the centre too.", "Densities of states are of both spins, and are converged to about 5%, except beside narrow peaks and in dips. Those at the Fermi level are averaged over about 0.1 eV, so beside a steep edge they take in its tail.", "The rest of the states lies in shells that aren't named, such as most elements' outer s, or in no orbital, as between the atoms. Most metals' empty p shells aren't projected on, so their neighbours' counts and shares take in part of that weight.", "These states are calculated without spin–orbit coupling, which would split Sn 5p."], "structure": {"cell": {"a": 7.167, "b": 8.92, "c": 4.466}, "sites": [["Nb", "4e", 0.25, 0.25, 0], ["Nb", "4h", 0.2338, 0, 0.5], ["Nb", "4j", 0, 0.2527, 0.5], ["Zn", "2a", 0, 0, 0], ["Sn", "2b", 0.5, 0, 0]], "relaxed_in": "r²SCAN", "starting_structure": "a calculated one from the Alexandria database"}, "values": {"filled_shells": {"Nb 4d": {"electrons_per_atom": 4.3, "centre_eV": -1.92, "lower_mark_eV": -4.1, "upper_mark_eV": -0.5}, "Zn 3d": {"electrons_per_atom": 9.9, "centre_eV": -7.1, "lower_mark_eV": -7.2, "upper_mark_eV": -7.0}, "Sn 5s": {"electrons_per_atom": 1.2, "centre_eV": -8.6, "lower_mark_eV": -9.2, "upper_mark_eV": -5.5}, "Sn 5p": {"electrons_per_atom": 3.0, "centre_eV": -3.35, "lower_mark_eV": -5.0, "upper_mark_eV": -1.0}}, "states_at_the_fermi_level_per_eV_per_atom": 0.63, "mean_states_per_eV_per_atom_in_ranges_from_the_fermi_level": {"−1.5 to 0 eV": 1.03, "−0.3 to 0 eV": 0.63, "0 to 0.3 eV": 0.73, "0 to 1.5 eV": 0.69}, "shares_at_the_fermi_level_percent": {"Nb 4d": 84, "Sn 5p": 4, "the rest": 12}, "states_at_the_fermi_level_per_eV_per_atom_of_its_element": {"Nb 4d": 0.7, "Zn 3d": 0.019, "Sn 5s": 0.012, "Sn 5p": 0.18}}, "ground_state": {"method": "r²SCAN", "program": "our DFT code", "energy_above_hull_meV_per_atom": 54, "magnetic_order": "none"}, "notes_on_the_results": {"notes": ["Within 1.5 eV of the Fermi level the density of states, per eV and atom and averaged over about 0.1 eV, is highest (1.38) at −1.35 eV. It stays above half of that from −2.68 to −0.23 eV, which reaches beyond those 1.5 eV. Within 1.5 eV of the Fermi level it is lowest (0.47) at +0.55 eV."]}, "run_times": {"this_property": ["Our DFT code, r²SCAN single point with density of states (8 atoms, 392 k-points, 2,160-point k-mesh for the density of states): 25 s on 16 vCPUs (AMD EPYC)."]}}